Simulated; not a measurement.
{"formula": "Mg3CuAu4", "space_group": "P4/mmm", "property": "Bader charges", "method": {"name": "r²SCAN, with Bader's analysis of the density", "program": "our DFT code", "known_error": "In our tests on over 100 crystals, our DFT code's and VASP's mean charges of an element differed by 0.01 e in the median, and by about 0.3 e at most, in perchlorates, where our DFT code's match a calculation with all the electrons."}, "notes": ["Sites are numbered by element in the order of the structure's list, and are given only where an element's atoms differ by 0.05 e or more.", "A Bader charge is not an oxidation state: in a salt it's usually smaller, and in an alloy it also counts how the atoms share the space.", "Our own script averages the atoms' charges, and gives any maximum of the density on a bond between two like atoms of a non-metal or metalloid to those atoms.", "Electrons between the atoms, as in an electride, count as an atom's unless the density has a maximum there.", "The values leave out spin–orbit coupling."], "structure": {"cell": {"a": 3.242, "c": 12.693}, "sites": [["Mg", "1a", 0, 0, 0], ["Mg", "2g", 0, 0, 0.2621], ["Cu", "1b", 0, 0, 0.5], ["Au", "2h", 0.5, 0.5, 0.1311], ["Au", "2h", 0.5, 0.5, 0.3866]], "relaxed_in": "r²SCAN", "starting_structure": "a calculated one from the Alexandria database"}, "values": {"mean_charges_e": {"Mg": 1.63, "Cu": 0.29, "Au": -1.29}, "charges_of_unlike_sites_e": {"Au1": -1.58, "Au2": -1.0}, "mean_basin_volumes_Å3": {"Mg": 5.6, "Cu": 11.8, "Au": 26.2}}, "ground_state": {"method": "r²SCAN", "program": "our DFT code", "energy_above_hull_meV_per_atom": 13, "magnetic_order": "none"}, "run_times": {"this_property": ["Our DFT code, r²SCAN single point with Bader charges (8 atoms, 676 k-points): 22 s on 4 vCPUs (AMD EPYC)."]}}